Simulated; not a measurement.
{"formula": "SrGaGeH", "space_group": "P3m1", "property": "elastic stiffness", "method": {"name": "r²SCAN, from the stresses under strains of about 1% with the atoms relaxed, at 0 K", "program": "dft", "known_error": "In our tests of r²SCAN on semiconductors and insulators without moments, the bulk modulus was typically 6% from the measured one (167 crystals), and the shear modulus 4%, mostly too high (57)."}, "notes": ["The constants are the independent ones, in Voigt's notation, with x along a and y in the plane of a and b.", "The first three moduli are a polycrystal's, as Hill's means of Reuss's and Voigt's bounds, and they give the sound speeds and the Debye temperature. The hydrostatic bulk modulus is a single crystal's, in the limit of zero pressure. The minimum conductivity is Cahill's estimate of what vibrations alone would carry in the same solid fully disordered, at high temperature, and isn't the crystal's.", "An elastically stable crystal can still have unstable vibrations."], "values": {"bulk_modulus_GPa": 53.4, "shear_modulus_GPa": 43.7, "young_modulus_GPa": 103, "poisson_ratio": 0.18, "elastically_stable": true, "elastic_constants_GPa": {"C11": 143, "C12": 31.7, "C13": 21.2, "C33": 73.5, "C44": 41.3, "C14": -15.4}, "density_g_per_cm3": 5.0, "hydrostatic_bulk_modulus_GPa": 50.4, "bulk_modulus_bounds_GPa": [50.4, 56.3], "shear_modulus_bounds_GPa": [40.8, 46.6], "universal_anisotropy_index": 0.83, "bulk_over_shear_modulus": 1.22, "young_moduli_along_x_y_z_GPa": [123, 123, 68.3], "linear_compressibilities_along_x_y_z_per_TPa": [4.39, 4.39, 11.1], "longitudinal_sound_speed_km_per_s": 4.73, "transverse_sound_speed_km_per_s": 2.96, "mean_sound_speed_km_per_s": 3.26, "debye_temperature_K": 362, "minimum_lattice_thermal_conductivity_W_per_m_K": 0.83}, "structure": {"cell": {"a": 4.212, "c": 4.993}, "sites": [["Sr", "1a", 0, 0, 0], ["Ga", "1b", "1/3", "2/3", 0.4447], ["Ge", "1c", "2/3", "1/3", 0.562], ["H", "1b", "1/3", "2/3", 0.0981]], "relaxed_in": "r²SCAN", "starting_structure": "a calculated one from the Materials Project"}, "ground_state": {"method": "r²SCAN", "program": "dft", "energy_above_hull_meV_per_atom": 0, "magnetic_order": "none"}, "notes_on_the_results": {"notes": ["The remaining notes are on the crystal's structure and ground state.", "At its size, the gap in r²SCAN is typically 20 to 40% too narrow, by our tests, and can be under half the real one."]}, "run_times": {"this_property": ["r²SCAN relaxation in a fixed cell for the elastic constants, 4 runs (4 atoms, 900 k-points): from 31 s (3 steps) to 57 s (4 steps) on 4 vCPUs (Intel Xeon), summing to 2.6 min."]}}